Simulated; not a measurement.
{"compound": "In(C5H7O3)3", "formula": "C15H21InO9", "g_per_mol": 460.1, "ligands_with_charges_guessed_from_their_bond_lengths": {"C5H7O3": "COC(=O)C=C(C)[O-], bound by 2 O in the start"}, "crystal": "This packing is hypothetical. The start is the measured structure of Al(C5H7O3)3 (at 293 K, Neelgund et al., 2009, doi:10.1107/S1600536809049812; COD 2224525), with its Al replaced by In. A real crystal of the compound, if there is one, may pack or join in another way, which would probably make it less volatile. As it's used here, it's in P-1 and is made of molecules, with 2 C15H21InO9 in a primitive cell.", "method": "Plane-wave PAW DFT in VASP 6.6.1, at 520 eV, without spin–orbit coupling. rev-vdW-DF2 relaxed the crystal, with its cell and in its starting symmetry unless a mode at Γ proved clearly unstable, and the free molecule. r²SCAN-D4, r²SCAN+rVV10 and, in all but the dearest crystals, PBE0-D4 are single points on those structures. The compound is taken to stay this crystal and to evaporate whole: melting, other crystal forms, the loss of a ligand and decomposition weren't calculated, so a value doesn't show that it can be sublimed. Each molecule is in a cube that keeps it over 9 Å from its images, with a dipole correction. The crystal's k-mesh is 3×2×1 for its energies, in a primitive cell of 5.8×10.2×15.9 Å. PBE0's exact exchange is cut off at 7 Å in both phases. No larger or smaller molecule was tried in the vapour. Its vibrations weren't calculated, so it has no vapour pressure, and the crystal's stability is untested. The crystal was relaxed in 3 runs, each on fresh plane waves, and the last strained its cell by 1.3% at most.", "known_errors": ["In a check against measurements, rev-vdW-DF2 met our marks for enthalpies and temperatures, but missed our mark for changes between like compounds. They're mostly halides, carbonyls, cyclopentadienyls and β-diketonates, with no amide or alkoxide. Some vibrations, single points and gases' shapes were redone after its first scores.", "On 69 measured crystals the enthalpy's mean error was 13% in rev-vdW-DF2, 13% in r²SCAN-D4, 19% in r²SCAN+rVV10 and 11% in PBE0-D4, with biases of +8%, +3%, +17% and +3%. Part of that is the measurements', as two of one compound differ by 13% on average, in the 39 that have several. In rev-vdW-DF2 the change between 92 like pairs was off by 14 kJ/mol (81% of its mean size), with the right sign in 40 of the 53 changes of 10 kJ/mol or more.", "On 29, the kelvins at which a measured pressure is reached were off by 8%, 12%, 8% and 12%, in that order of methods, and the pressures by a mean 1.0, 1.6, 1.0 and 1.7 powers of ten. For the 16 metal-organics, hypothetical packings included, log10 of the calculated pressure over the measured one averaged +1.2, +1.9, +0.1 and +2.4, and 9 M(acac)3's entropies of sublimation were 12 to 20% too high, which r²SCAN+rVV10's high enthalpies offset.", "Hypothetical packings were off by 24% in 25 enthalpies and 15% in 6 temperatures, in rev-vdW-DF2. The worst temperature, ZrBr4's, was off by -44%.", "A second DFT program, our DFT code, repeated 44 early crystals' static energies on the same structures. It differed by a mean 1.5% in r²SCAN+rVV10, but was always lower in rev-vdW-DF2: by 4 to 7% for compounds with carbon, and by up to 18% for halides.", "In small crystals, 680 eV (six tested) or finer grids (five) moved the static energies by 0.6% at most. Another 3 Å on the least vacuum and the mesh's least repeat (eleven) moved them by up to 0.3%, or 2% in SbI3. A larger cell for the vibrations moved six crystals' entropies by up to 1.6%, and their lowest optical modes by up to 7%, but in 39 whose first cell had forces of over 0.04 eV/Å it moved the entropy by up to 6%, and in 17 of those a low mode by 10 to 58%. ", "For a random 30 early molecules of over 35 atoms, a longer search of the gas's shapes, from another seed, gained at most 0.6 kJ/mol (0.3% of the static energy). "], "spin": {"net_unpaired_electrons": "0", "about": "No other spin of the crystal's own molecule was calculated."}, "sublimation": [{"change": "In(C5H7O3)3, crystal → In(C5H7O3)3, gas", "static_energy_kJ_per_mol": {"rev-vdW-DF2": 142.6, "r²SCAN-D4": 132.5, "r²SCAN+rVV10": 150.1, "PBE0-D4": 129.5, "range": "20.6 kJ/mol, 15% of their mean size"}, "enthalpy_at_298_K_kJ_per_mol_guessed_as_2RT_less": {"rev-vdW-DF2": 137.6, "r²SCAN-D4": 127.6, "r²SCAN+rVV10": 145.1, "PBE0-D4": 124.5, "range": "20.6 kJ/mol, 15% of their mean size"}}], "parts_of_the_first_static_energy_kJ_per_mol": {"parting_the_rigid_molecules_in_rev-vdW-DF2": 152.6, "their_relaxing_in_the_gas_in_rev-vdW-DF2": -10.0, "the_D4_term_of_r²SCAN-D4": 80.8, "the_D4_term_of_PBE0-D4": 136.5}, "in_rev-vdW-DF2": {"mean_bonds_Å": {"relaxed_crystal": {"In–O": 2.161}, "gas": {"In–O": 2.163}}, "crystal": {"density_g_per_cm3": 1.656, "short_contacts_between_molecules_Å": {"O···H": 2.36, "H···H": 2.22, "C···H": 2.81, "In···C": 4.34}, "space_group": "P-1", "hall_symbol": "-P 1", "cell_Å_and_degrees": [5.769, 10.242, 15.878, 92.403, 93.747, 99.119], "fractional_sites": "In 0.6081 0.3567 0.2639; O 0.1133 0.7184 0.2840; O 0.7842 0.0463 0.4187; O 0.9068 0.1944 0.0482; O 0.8841 0.5238 0.3017; O 0.7856 0.2158 0.3325; O 0.7950 0.3203 0.1526; O 0.4382 0.4948 0.1949; O 0.4438 0.3865 0.3780; O 0.3479 0.1910 0.2176; C 0.9154 0.6304 0.2629; C 0.6972 0.1555 0.3942; C 0.7564 0.2121 0.1081; C 0.7650 0.6730 0.1989; C 0.5180 0.1889 0.4440; C 0.5694 0.1049 0.1109; C 0.5435 0.6061 0.1694; C 0.4083 0.3000 0.4353; C 0.3801 0.1005 0.1619; C 0.2736 0.6840 0.3506; C 0.9528 0.9982 0.3661; C 0.1001 0.3016 0.0410; C 0.4036 0.6643 0.1013; C 0.2358 0.3300 0.4977; C 0.1906 0.9805 0.1539; H 0.8286 0.7675 0.1727; H 0.4655 0.1223 0.4936; H 0.5716 0.0207 0.0668; H 0.4331 0.7580 0.3493; H 0.3106 0.5833 0.3390; H 0.1973 0.6915 0.4120; H 0.8570 0.9387 0.3115; H 0.0461 0.9363 0.4066; H 0.0760 0.0802 0.3438; H 0.2200 0.2594 0.0010; H 0.1867 0.3362 0.1033; H 0.0347 0.3845 0.0103; H 0.2220 0.6617 0.1193; H 0.3948 0.6025 0.0420; H 0.4800 0.7665 0.0893; H 0.0794 0.3567 0.4632; H 0.3161 0.4168 0.5393; H 0.1840 0.2462 0.5372; H 0.2253 0.9125 0.2037; H 0.1819 0.9269 0.0920; H 0.0198 0.0113 0.1640"}, "gas": {"In(C5H7O3)3": {"search": "The learned potential OrbMol-v2 relaxed 32 shaken starts, with any groups turned, and no other isomer tried. DFT relaxed the shape that it has in the crystal's start, and the potential's lowest. They ended within 0.3 kJ/mol.", "ligand_atoms_at_bonding_distance": "In has 6 O", "dipole_D": 2.86, "structure_Å": "In -0.032 0.223 0.396; O 3.235 -2.393 1.541; O -3.010 -1.960 -1.840; O 1.449 1.267 -3.530; O 1.372 -1.404 0.764; O -1.114 -1.121 -0.967; O 1.181 0.695 -1.370; O 1.144 1.388 1.729; O -1.442 -0.398 1.871; O -1.292 1.836 -0.243; C 2.429 -1.304 1.460; C -2.327 -1.447 -0.784; C 0.719 1.301 -2.385; C 2.901 -0.190 2.192; C -3.088 -1.363 0.405; C -0.480 2.044 -2.496; C 2.260 1.043 2.291; C -2.620 -0.882 1.627; C -1.377 2.284 -1.455; C 2.798 -3.562 0.816; C -2.286 -2.030 -3.086; C 2.681 0.518 -3.474; C 2.882 2.129 3.130; C -3.535 -0.905 2.824; C -2.584 3.150 -1.711; H 3.840 -0.330 2.724; H -4.114 -1.720 0.346; H -0.681 2.488 -3.469; H 3.571 -4.315 0.999; H 2.716 -3.343 -0.258; H 1.824 -3.906 1.187; H -1.417 -2.696 -2.993; H -1.943 -1.030 -3.390; H -3.003 -2.431 -3.810; H 3.105 0.591 -4.481; H 2.484 -0.530 -3.209; H 3.366 0.953 -2.733; H 2.169 2.434 3.912; H 3.065 3.013 2.500; H 3.823 1.813 3.597; H -3.681 0.125 3.186; H -3.051 -1.466 3.638; H -4.510 -1.355 2.600; H -2.578 3.994 -1.005; H -3.496 2.567 -1.506; H -2.618 3.533 -2.738"}}}, "run_times": ["r²SCAN single point on a molecule, to choose its spin, in VASP (46 atoms): 83 s on 16 vCPUs (AMD EPYC).", "rev-vdW-DF2 relaxation of a crystal and its cell in VASP, 3 runs (92 atoms): 628 to 1,218 s each on 16 vCPUs (AMD EPYC, Intel Xeon).", "single points on a crystal, up to r²SCAN+rVV10, in VASP (92 atoms): 787 s on 16 vCPUs (Intel Xeon).", "single points on a crystal, up to PBE0, in VASP (92 atoms): 3,007 s on 16 vCPUs (Intel Xeon).", "rev-vdW-DF2 single point on a molecule in its crystal's shape, in VASP (46 atoms): 147 s on 16 vCPUs (Intel Xeon).", "a search of a molecule's shapes, with the learned potential OrbMol-v2 (46 atoms): 142 s on 8 vCPUs (AMD EPYC).", "rev-vdW-DF2 relaxation of a molecule in VASP, 2 runs (46 atoms): 1,071 to 1,395 s each on 16 vCPUs (AMD EPYC).", "single points on a molecule, up to r²SCAN+rVV10, in VASP (46 atoms): 583 s on 16 vCPUs (Intel Xeon).", "single points on a molecule, up to PBE0, in VASP (46 atoms): 688 s on 16 vCPUs (AMD EPYC)."]}